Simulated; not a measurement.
{"formula": "CeMn2Ge4O12", "space_group": "P4/nbm", "property": "electric field gradients and quadrupole couplings", "method": {"name": "r²SCAN+U (U = 1 eV on Ce and 1.7 eV on Mn)", "program": "dft", "known_error": "In our tests on 74 crystals, none a known magnet or with a U, 83 quadrupole couplings lay typically 10% from the measured ones, but small ones can be far off, and in four salts with nearly degenerate d orbitals Fe's Mössbauer splittings were mostly 1.6 to 3 times too large."}, "notes": ["The gradients are for atoms at rest. Vzz is the tensor's principal value of largest size. A coupling is the size of eQVzz/h, for the isotope's tabulated quadrupole moment Q (Stone, IAEA, INDC(NDS)-0833, 2021). A site's number counts its element's sites in the structure's order.", "Spin–orbit coupling is left out, which can move the gradients at and beside Ce. In our tests it moved some heavy elements' by next to nothing, and Bi's in Bi₂Se₃ by over half.", "The gradients are those of the magnetic state, whose order, uneven filling of the orbitals or slight distortion can give a site a gradient or an asymmetry that the structure's symmetry forbids. Where it makes a site's atoms differ, the largest is given. An NQR line leaves out the hyperfine field of that order, which would split it.", "The remaining notes are on the crystal's structure and ground state.", "In our tests on oxides of divalent Mn or Ni, the gap in r²SCAN with a U was mostly too narrow, by up to 1.8 eV.", "r²SCAN+U can choose the wrong magnetic order, or give one to a crystal that really has none."], "caution": "Some of these results are doubtful; see the notes after them.", "values": {"sites": {"Ce": {"Vzz_1e21_V_per_m2": null}, "Mn": {"Vzz_1e21_V_per_m2": 7.49, "asymmetry": 0.12, "Vzz_axis": "at 87° to its shortest bond (to O)", "isotope": "55Mn", "quadrupole_coupling_size_MHz": 59.8, "highest_NQR_line_MHz": 17.9}, "Ge": {"Vzz_1e21_V_per_m2": -7.79, "asymmetry": 0.33, "isotope": "73Ge", "quadrupole_coupling_size_MHz": 36.9, "highest_NQR_line_MHz": 6.1}, "O1": {"Vzz_1e21_V_per_m2": 9.95, "asymmetry": 0.94, "isotope": "17O", "quadrupole_coupling_size_MHz": 6.16, "highest_NQR_line_MHz": 1.65}, "O2": {"Vzz_1e21_V_per_m2": 9.68, "asymmetry": 0.46, "isotope": "17O", "quadrupole_coupling_size_MHz": 5.99, "highest_NQR_line_MHz": 1.73}}}, "structure": {"origin_choice": 2, "cell": {"a": 9.876, "c": 4.912}, "sites": [["Ce", "2a", 0.25, 0.25, 0], ["Mn", "4e", 0, 0, 0], ["Ge", "8l", 0.5245, 0.25, 0.5], ["O", "8m", 0.1303, 0.8697, 0.3279], ["O", "16n", 0.0633, 0.1658, 0.2451]], "relaxed_in": "r²SCAN+U (U = 1 eV on Ce and 1.7 eV on Mn)", "starting_structure": "a calculated one from the Materials Project"}, "ground_state": {"method": "r²SCAN+U", "program": "dft", "energy_above_hull_meV_per_atom": 0, "magnetic_order": "antiferromagnetic"}, "notes_on_the_results": {"notes": ["In 10²¹ V/m², Vzz comes out as +17.0 (asymmetry 0.00) at Ce. That isn't given as a value, since the f shell may be partly filled, and this calculation can't be relied on for which of its orbitals are filled.", "Among the atoms of Mn, Vzz lies along 4 different directions.", "By Löwdin's projections, Mn's d orbitals hold 5.19 electrons, and dxy + dx²−y² − (dxz + dyz)/2 − dz² is +0.03, with z along the axis of Vzz. These counts move charge from anions to cations, so they compare only between sites with like neighbours, and to about 0.03 electron. A positive imbalance makes Vzz more positive, but uneven p orbitals, which aren't counted, often outweigh it.", "Where the asymmetry is near 1, Vzz's sign and axis say little."]}, "run_times": {"this_property": ["r²SCAN+U single point with electric field gradients (76 atoms, 54 k-points, spin-polarised): 92 s on 16 vCPUs (AMD EPYC).", "r²SCAN+U single point (76 atoms, 54 k-points, spin-polarised): 2.0 min on 16 vCPUs (AMD EPYC).", "Together these used 57 vCPU-minutes."]}}